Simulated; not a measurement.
{"formula": "VCuZn", "space_group": "Cmme", "property": "orbital make-up of the electronic states", "method": {"name": "r²SCAN, with Löwdin's projections of the states", "program": "our DFT code", "known_error": "In our tests on 61 crystals, our DFT code and VASP agreed within 0.05 eV on a centre and 1 point on a share nine times in ten, but another choice of orbitals often changes a share by 10 to 60% of itself, and typically moves a centre by 0.1 eV, or by 0.3 for an early metal's d and 0.7 for a metal's p."}, "notes": ["Our DFT code projects the states on free atoms' orbitals, made orthogonal by Löwdin's method, and our own script averages over energy, so counts and shares are approximate.", "A shell's centre is the mean energy of the middle 80% of its filled states, over all its element's atoms, and its marks are the means around their 10% and 90% points. Its count includes its share of the bonds, so a formally empty shell has one too.", "In our tests against measurement (in arXiv:1505.05245 and arXiv:2007.11150), r²SCAN put the d states of Zn and Cd 1.6 to 3.2 eV too high.", "Energies are from the Fermi level, and states are counted down to −12 eV, or −17 for V 3d and Zn 3d. A shell may have gaps between its marks, so its centre is a mean and needn't be a level. Weight in a distant band can pull a mark far out, and the centre too.", "Densities of states are of both spins, and are converged to about 5%, except beside narrow peaks and in dips. Those at the Fermi level are averaged over about 0.1 eV, so beside a steep edge they take in its tail.", "The rest of the states lies in shells that aren't named, such as most elements' outer s, or in no orbital, as between the atoms. Most metals' empty p shells aren't projected on, so their neighbours' counts and shares take in part of that weight."], "structure": {"cell": {"a": 3.228, "b": 3.899, "c": 12.196}, "sites": [["V", "4g", 0, 0.25, 0.0837], ["Cu", "4g", 0, 0.25, 0.7494], ["Zn", "4g", 0, 0.25, 0.411]], "relaxed_in": "r²SCAN", "starting_structure": "a calculated one from the Alexandria database"}, "values": {"filled_shells": {"V 3d": {"electrons_per_atom": 4.0, "centre_eV": -1.56, "lower_mark_eV": -3.6, "upper_mark_eV": -0.3}, "Cu 3d": {"electrons_per_atom": 9.7, "centre_eV": -3.37, "lower_mark_eV": -4.4, "upper_mark_eV": -2.2}, "Zn 3d": {"electrons_per_atom": 10.0, "centre_eV": -7.96, "lower_mark_eV": -8.6, "upper_mark_eV": -7.3}}, "states_at_the_fermi_level_per_eV_per_atom": 0.59, "mean_states_per_eV_per_atom_in_ranges_from_the_fermi_level": {"−1.5 to 0 eV": 0.72, "−0.3 to 0 eV": 0.66, "0 to 0.3 eV": 0.48, "0 to 1.5 eV": 0.46}, "shares_at_the_fermi_level_percent": {"V 3d": 54, "Cu 3d": 9, "the rest": 37}, "states_at_the_fermi_level_per_eV_per_atom_of_its_element": {"V 3d": 0.95, "Cu 3d": 0.17, "Zn 3d": 0.008}}, "ground_state": {"method": "r²SCAN", "program": "our DFT code", "energy_above_hull_meV_per_atom": 67, "magnetic_order": "none"}, "notes_on_the_results": {"notes": ["Within 1.5 eV of the Fermi level the density of states, per eV and atom and averaged over about 0.1 eV, is highest (0.86) at the lower end of that range. Within 1.5 eV of the Fermi level it is lowest (0.41) at +1.30 eV."]}, "run_times": {"this_property": ["Our DFT code, r²SCAN single point with density of states (6 atoms, 588 k-points, 4,056-point k-mesh for the density of states): 15 s on 16 vCPUs (AMD EPYC)."]}}